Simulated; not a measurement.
{"formula": "Rb2ScPu3O12", "space_group": "C2", "property": "refractive index and optical absorption", "method": {"name": "r²SCAN by independent particles, moved to HSE06's gap, without excitons, local fields, phonons or spin–orbit coupling", "program": "dft", "known_error": "We have no test on magnets, and in our tests on 54 other crystals with direct gaps over 1.2 eV, it missed the refractive index measured below the gap by 3% on average."}, "notes": ["Spin–orbit coupling, which is left out, splits a partly filled f shell, and may change the gap and this spectrum markedly.", "The onsets share the error of HSE06's gap. We have no test on such magnets, and in our tests on four magnetic dioxides of actinides HSE06 missed the measured gap by 0.3 eV on average.", "Coordinates of k are in the reciprocal axes of the conventional cell.", "The remaining notes are on the crystal's structure and ground state.", "A partly filled 5f shell has several states in r²SCAN, and a calculation can end in one that is up to 0.1 eV per atom above the lowest, with another gap and another ranking of the magnetic orders. An order of the 5f electrons can distort a crystal far more here than it really does: in our tests it strained a cubic one by 3.5%.", "r²SCAN puts the filled 5f levels of plutonium too high and the empty ones too low, so the real gap may be much wider than r²SCAN's, as it was by 1.5 to 2 eV in our tests of three dioxides.", "With spin–orbit coupling a gap in r²SCAN is usually too narrow, so it needn't be nearer the real one than the gap without.", "r²SCAN can choose the wrong magnetic order, or give one to a crystal that really has none."], "caution": "Some of these results are doubtful; see the notes after them.", "values": {"refractive_index_at_long_wavelengths": 2.15, "electronic_permittivity": 4.62, "refractive_index_at_589_nm": 2.39, "refractive_index_at_589_nm_by_polarisation": {"at 27° from a": 2.17, "at 59° from c": 2.31, "along b": 2.65}, "birefringence_at_long_wavelengths": 0.185, "birefringence_at_589_nm": 0.482, "abbe_number": null, "onset_of_direct_absorption_at_1_per_μm_eV": 2.38, "onset_above_band_gap_eV": 0.05, "onset_of_direct_absorption_at_10_per_μm_eV": 2.48, "direct_absorption_at_589_nm_per_μm": 0, "efficiency_of_an_ideal_solar_cell_0.5_μm_thick_by_direct_absorption_percent": 14.5}, "structure": {"cell": {"a": 12.705, "b": 7.856, "c": 7.562, "beta": 122}, "sites": [["Rb", "4c", 0.1481, 0, 0.3966], ["Sc", "2a", 0, 0.5603, 0], ["Pu", "2b", 0, 0.5642, 0.5], ["Pu", "4c", 0.2495, 0.312, 0.9995], ["O", "4c", 0.062, 0.5679, 0.3124], ["O", "4c", 0.1234, 0.7484, 0.6698], ["O", "4c", 0.1266, 0.3845, 0.6711], ["O", "4c", 0.1309, 0.7545, 0.0662], ["O", "4c", 0.1321, 0.3707, 0.0686], ["O", "4c", 0.1809, 0.0616, 0.9305]], "relaxed_in": "r²SCAN", "starting_structure": "a calculated one from the Alexandria database"}, "ground_state": {"method": "r²SCAN", "program": "dft", "energy_above_hull_meV_per_atom": 78, "magnetic_order": "ferromagnetic", "kind_of_order_is_decided_in_this_method": false}, "notes_on_the_results": {"notes": ["Every transition is moved up by 1.47 eV, which makes the least direct gap 2.37 eV, as in HSE06. The band gap in HSE06 is 2.33 eV, and without phonons nothing is absorbed between the two.", "The transition across r²SCAN's least direct gap, at a point near k = (0, 0.33, 0), is forbidden or nearly so: its Kane energy 2|p|²/m is under 0.01 eV. No transition at that point up to 3.0 eV higher has a mean Kane energy of 1 eV.", "Some polarisation reaches 1 per μm at 2.37 eV, and at 3.29 eV all of them do, a spread of 0.92 eV. The first polarisation lies along b and the last at 27° from a, 90° apart.", "Up to 9 eV, the mean ε₂, smoothed by 0.1 eV, has peaks of 2.7 at 2.6 eV, 3.7 at 4.0 eV and 4.3 at 7.1 eV.", "The mean index rises by 0.2556 from 656 to 486 nm, for an Abbe number of 5.4, which doesn't count, since the crystal absorbs at or near those wavelengths.", "Sunlight (AM1.5G) offers 8.5 mA/cm² above the band gap of 2.33 eV, of which a film 500 nm thick on a mirror, with no reflection at its front, absorbs 7.8. With only the radiative loss of a perfect absorber with that gap, a film's efficiency would be 14.5%. That is as uncertain as the absorption near the edge.", "The shift exceeds the gap that it corrects, so the strength of the absorption near the edge is uncertain. Where that absorption is strong, the index is uncertain too, even at long wavelengths. In a magnet one shift for all transitions is crude, and those within an ion's own shell, which colour many such crystals, are missing. With Pu, spin–orbit coupling could lower the edge by anything from almost nothing to about 1.2 eV, and no value from this spectrum is corrected for that. If p, d or f levels of Pu form a band edge, spin–orbit coupling mixes them, which can brighten a weak or forbidden transition, though not one that parity forbids, and can shrink the spread between polarisations. r²SCAN misplaces the f levels of Pu, so the transitions from or to them are unreliable.", "The remaining notes are on the crystal's structure and ground state.", "The crystal's relaxation began in space group R-3m with 18 atoms in the primitive cell, and didn't keep that symmetry.", "The ground state's moments on plutonium are the spins alone, without the orbital moments that spin–orbit coupling brings. The real moments on plutonium, and their order, may be quite different, or they may vanish.", "The magnetic order is undecided, since an order that lay near or below parallel spins in rougher runs has no final run on this structure."]}, "run_times": {"this_property": ["HSE06 single point with band energies, 2 runs (18 atoms, 3×3×3 k-mesh, bands at 9 k-points, spin-polarised): 14 min each on 16 vCPUs (Intel Xeon).", "PBEsol+U single point, 2 runs (18 atoms, 2×2×2 k-mesh, spin-polarised): 26 to 34 s each on 4 vCPUs (Intel Xeon).", "PBEsol+U search for the lowest filling of the orbitals (18 atoms, 2×2×2 k-mesh, spin-polarised, light settings): 1.7 min on 4 vCPUs (Intel Xeon).", "r²SCAN single point with independent-particle optics, 2 runs (18 atoms, 5×5×5 k-mesh, spin-polarised): 55 s (1 k-point for the optics, 66 empty bands) and 8.7 min (105 empty bands, k·p interpolation between the k-points) on 16 vCPUs (AMD EPYC).", "Together these used 10 vCPU-hours."]}}